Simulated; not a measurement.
{"formula": "Sc3AuZn8", "space_group": "R3m", "property": "Bader charges", "method": {"name": "r²SCAN, with Bader's analysis of the density", "program": "our DFT code", "known_error": "In our tests on over 100 crystals, our DFT code's and VASP's mean charges of an element differed by 0.01 e in the median, and by about 0.3 e at most, in perchlorates, where our DFT code's match a calculation with all the electrons."}, "notes": ["Sites are numbered by element in the order of the structure's list, and are given only where an element's atoms differ by 0.05 e or more.", "A Bader charge is not an oxidation state: in a salt it's usually smaller, and in an alloy it also counts how the atoms share the space.", "Our own script averages the atoms' charges, and gives any maximum of the density on a bond between two like atoms of a non-metal or metalloid to those atoms.", "Electrons between the atoms, as in an electride, count as an atom's unless the density has a maximum there.", "The values leave out spin–orbit coupling."], "values": {"mean_charges_e": {"Sc": 1.47, "Au": -0.98, "Zn": -0.43}, "charges_of_unlike_sites_e": {"Sc1": 1.53, "Sc2": 1.43, "Sc3": 1.46, "Zn1": -0.12, "Zn2": -0.72, "Zn3": -0.52, "Zn4": -0.35}, "mean_basin_volumes_Å3": {"Sc": 12.0, "Au": 24.3, "Zn": 16.5}}, "structure": {"cell": {"a": 5.126, "c": 25.334}, "sites": [["Sc", "3a", 0, 0, 0], ["Sc", "3a", 0, 0, 0.1257], ["Sc", "3a", 0, 0, 0.5068], ["Au", "3a", 0, 0, 0.6269], ["Zn", "3a", 0, 0, 0.3144], ["Zn", "3a", 0, 0, 0.8152], ["Zn", "9b", 0.1656, 0.8344, 0.3982], ["Zn", "9b", 0.1665, 0.8335, 0.8976]], "relaxed_in": "r²SCAN", "starting_structure": "a calculated one from the Alexandria database"}, "ground_state": {"method": "r²SCAN", "program": "our DFT code", "energy_above_hull_meV_per_atom": 49, "magnetic_order": "none"}, "run_times": {"this_property": ["Our DFT code, r²SCAN single point with Bader charges (12 atoms, 500 k-points): 50 s on 4 vCPUs (AMD EPYC)."]}}